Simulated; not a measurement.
{"subject": "Diffusion of one Mn adatom on Cu(100) under 1.5% of biaxial tension", "series": ["Adatoms on Cu(100) under 1.5% of biaxial tension, in which the adatom changes", "Mn adatoms on Cu(100), under strain, in which the biaxial strain changes"], "substrate": "The cell has Cu₈₀ and one adatom, in 10.22 × 10.22 Å at 90°, and is 22.6 Å high. It was cut from the fcc crystal (a = 3.561 Å in r²SCAN+rVV10), with close-packed rows along x, and its lowest 32 atoms are held. The clean slab was relaxed in each semilocal method, also from one random shake, which found nothing lower by over 0.02 eV. No other reconstruction was tried, whatever the real face does.", "method": {"r²SCAN+rVV10": "Plane-wave PAW in the DFT code, with a cutoff of 510 eV (the middle of a smooth one), 3 × 3 k-points centred on Γ, Gaussian smearing of 0.15 eV extrapolated to zero, and a dipole correction. Spin is collinear, with a free moment. Each site and saddle is converged to 0.03 eV/Å on DFT's own forces, and each saddle's DFT curvature along its path is negative or nearly zero, unless a doubt says otherwise. Forces had an SCF tolerance of 1e-6 eV an atom, which is looser than the default. Each energy had the default, and the program's search for lower electronic states.", "PBEsol": "Converged in the same way at its own lattice constant (+0.1%), with a cutoff of 420 eV. Its points began at r²SCAN+rVV10's, and it had no search of its own for other sites or paths.", "RPBE": "Converged in the same way at its own lattice constant (+3.2%), with a cutoff of 420 eV. Its points began at r²SCAN+rVV10's, and it had no search of its own for other sites or paths.", "search": "The learned potential PET-OMat-S v1.0.0, corrected to this case's 17 r²SCAN+rVV10 points, proposed the structures. From 5 unlike places it found 1 site and traced 1 path between sites, and 3 exchanges with one surface atom, of which DFT followed the lowest if it came within about 0.6 eV of the hops. Every energy here is DFT's, but which sites a saddle joins, and the stability of each point in other directions, rest on that corrected potential.", "left_out": "The energies have no zero-point or thermal part, and no spin–orbit coupling. The cell is neutral, and the surface has no defects but those named."}, "known_errors": ["No measurement on a strained, capped, alloyed or partly covered metal was compared. Against 87 measured barriers on flat faces, mostly of metals, r²SCAN+rVV10's median error is 26% (0.08 eV), more often too high than too low, which misses our mark of 20%. Between cases that share an adatom or a substrate and differ by over 0.1 eV, it has the right order in 169 of 186 pairs, with a mean error of 47% of the mean difference. The measurements have errors too, and those of different laboratories sometimes differ severalfold. On the 67 that all three have, the median errors are 25% in r²SCAN+rVV10, 26% in PBEsol and 19% in RPBE.", "Against 26 measured adsorption energies of metal atoms, nearly all on metals, r²SCAN+rVV10's median error is 26% (0.53 eV; always guessing the measured median gives 15%), and it binds too strongly in 21. That misses our mark of 10%.", "A harder search from other starts, begun on another potential, was made for 24 random cases of this sort. It changed none of 31 barriers by over 0.03 eV, and 2 more had a value in only one of the searches. Rearranged structures are only met by chance, and it met one over 0.1 eV below the usual search's lowest in 1 of those cases. In one its lowest site was 1.6 eV (20%) higher.", "In 15 random cases on flat metals, two more layers with a finer k-mesh and more vacuum changed barriers by a mean of 0.01 eV (2% of their mean size) and at most 0.03 eV, and adsorption energies by a mean of 0.04 eV (1% or less of their mean size) and at most 0.14 eV. In 1 case the larger cell gave no barrier. In one more the two cells' lowest sites were unlike structures, 2.8 eV apart.", "In 11 random cases on flat metals, a wider cell changed barriers by a mean of 0.01 eV (3% of their mean size) and at most 0.07 eV, and adsorption energies by a mean of 0.04 eV (1% of their mean size) and at most 0.11 eV. In one more the two cells' lowest sites were unlike structures, 1.1 eV apart."], "meanings": "An adsorption energy is from the clean slab and the free atom, and is negative where the atom binds. A barrier for hopping is the highest saddle on the lowest route that was found from the adatom's lowest site to a copy of it, less that site's energy. A structure counts as rearranged, and not as a site, if an atom of the slab has left its place, or if the adatom lies over 2 Å below where it would touch the slab from above (by covalent radii). In an exchange the adatom takes a surface atom's place, and that atom becomes the adatom. Its barrier also counts from the lowest site.", "energies_eV": {"barrier for hopping, in the easiest direction": {"r²SCAN+rVV10": 0.436, "PBEsol": 0.538, "RPBE": 0.44}, "barrier for exchange with a surface atom": {"r²SCAN+rVV10": 0.825, "PBEsol": 0.732, "RPBE": 0.585}, "adsorption energy": {"r²SCAN+rVV10": -2.84, "PBEsol": -3.079, "RPBE": -2.182}}, "agreement_between_methods": ["The barrier for hopping spans 0.102 eV among these 3 methods, or 22% of their mean size.", "The adsorption energy spans 0.897 eV among these 3 methods, or 33% of their mean size.", "Of the easiest hop and exchange, the easiest hop is lower in r²SCAN+rVV10, PBEsol and RPBE.", "They agree on the sign of each energy that more than one of them gives."], "rates_per_second": {"about": "At 25, 100, 250 and 400 °C, for crossing one copy of that saddle from the site that its barrier counts from, by transition-state theory with no tunnelling or recrossing. Every method takes r²SCAN+rVV10's prefactors, which treat the adatom alone, on a held slab, as a quantum harmonic oscillator. The prefactors haven't been checked against measurements, and an error of 0.1 eV in a barrier changes a rate 49-fold at 25 °C and 5.6-fold at 400 °C.", "hopping, in the easiest direction": {"prefactor": "3.4e12, 3.4e12, 3.4e12, 3.4e12 (from vibrations of 3.4, 3.4 and 4.8 THz at the site, and 3.1 and 5.2 THz across the saddle)", "r²SCAN+rVV10": "1.5e5, 4.4e6, 2.2e8, 1.9e9", "PBEsol": "2.8e3, 1.9e5, 2.2e7, 3.2e8", "RPBE": "1.3e5, 3.9e6, 2.0e8, 1.7e9", "fastest_over_slowest": "53, 24, 9.6, 5.8"}, "exchange with a surface atom": {"prefactor": "3.4e12, 3.4e12, 3.4e12, 3.4e12 (assumed to be that for hopping in the easiest direction, so these rates may be tenfold off or more)", "r²SCAN+rVV10": "3.9e-2, 2.5e1, 3.9e4, 2.3e6", "PBEsol": "1.5e0, 4.5e2, 3.0e5, 1.1e7", "RPBE": "4.4e2, 4.3e4, 7.9e6, 1.4e8", "fastest_over_slowest": "1.1e4, 1.7e3, 2.1e2, 63"}}, "routes_in_r²SCAN+rVV10": {"barrier for hopping, in the easiest direction": "Routes of this height span the whole plane. On the corrected potential one of them has 1 move, of 2.6 Å, and advances by (0.0, 2.6) Å.", "barrier for exchange with a surface atom": "On the corrected potential the Cu atom that is pushed out ends 3.7 Å from where the adatom was."}, "sites_and_saddles_in_r²SCAN+rVV10": {"lowest site": {"place": "a fourfold hollow", "nearest_neighbours_A": "1 Cu at 2.50, 1 Cu at 2.51, 2 Cu at 2.52", "height_over_the_clean_slab's_outermost_atom_A": 1.73, "most_displaced_atom_of_the_slab": "Cu, by 0.03 Å", "adatom's_Bader_charge_e": 0.53, "adatom's_Hirshfeld_moment_muB": 4.79, "cell's_moment_muB": 4.99, "change_in_the_work_function_eV": -0.38, "atoms_around_the_adatom_A": "Mn 0.00 0.00 0.00; Cu 1.29 1.28 -1.72; Cu -1.30 1.28 -1.72; Cu 1.29 -1.31 -1.72; Cu -1.30 -1.31 -1.71; Cu -0.01 -0.02 -3.45"}, "saddle of the hop": {"energy_over_the_lowest_site_eV": 0.436, "place": "a bridge", "nearest_neighbours_A": "2 Cu at 2.40", "height_over_the_clean_slab's_outermost_atom_A": 1.94, "most_displaced_atom_of_the_slab": "Cu, by 0.08 Å", "adatom's_Bader_charge_e": 0.51, "adatom's_Hirshfeld_moment_muB": 5.02, "cell's_moment_muB": 5.25, "change_in_the_work_function_eV": -0.43, "adatom's_rough_share_of_the_motion_along_the_path": 0.96, "atoms_around_the_adatom_A": "Mn 0.00 0.00 0.00; Cu 0.00 -1.32 -2.00; Cu 0.00 1.33 -2.00; Cu 2.51 -1.27 -1.90; Cu 2.51 1.27 -1.90; Cu -2.51 1.27 -1.90; Cu -2.51 -1.27 -1.90; Cu 1.29 0.00 -3.67; Cu -1.29 0.00 -3.67"}, "saddle of the exchange": {"energy_over_the_lowest_site_eV": 0.825, "nearest_neighbours_A": "1 Cu at 2.40, 2 Cu at 2.41, 1 Cu at 2.64, 1 Cu at 2.86", "height_over_the_clean_slab's_outermost_atom_A": 1.18, "most_displaced_atom_of_the_slab": "Cu, by 1.43 Å, with its neighbours 2 Cu at 2.28, 1 Mn at 2.40, 1 Cu at 2.50, 1 Cu at 2.52 Å", "adatom's_Bader_charge_e": 0.61, "adatom's_Hirshfeld_moment_muB": 4.54, "cell's_moment_muB": 4.73, "change_in_the_work_function_eV": -0.14, "adatom's_rough_share_of_the_motion_along_the_path": 0.33, "atoms_around_the_adatom_A": "Mn 0.00 0.00 0.00; Cu -1.67 -1.67 -0.37; Cu -0.92 1.86 -1.22; Cu 1.87 -0.92 -1.21; Cu 1.68 1.68 -1.15; Cu 0.40 0.40 -2.80; Cu -2.12 0.43 -2.82; Cu 0.43 -2.12 -2.82; Cu -3.58 -0.72 -1.17; Cu -0.72 -3.58 -1.17; Cu -3.42 1.76 -1.19; Cu 1.76 -3.42 -1.19; Cu -2.09 -2.09 -2.80; Cu 0.45 2.98 -2.90; Cu 2.98 0.45 -2.90"}, "end of the exchange": {"nearest_neighbours_A": "1 Cu at 2.48, 1 Cu at 2.59, 2 Cu at 2.60, 2 Cu at 2.63, 2 Cu at 2.66, 1 Cu at 2.70", "height_over_the_clean_slab's_outermost_atom_A": 0.25, "most_displaced_atom_of_the_slab": "Cu, by 2.56 Å, with its neighbours 1 Cu at 2.35, 2 Cu at 2.41, 1 Mn at 2.48 Å", "place": "in the place of the atom that it pushed out", "adatom's_Bader_charge_e": 0.72, "adatom's_Hirshfeld_moment_muB": 4.29, "cell's_moment_muB": 4.61, "change_in_the_work_function_eV": -0.17, "atoms_around_the_adatom_A": "Mn 0.00 0.00 0.00; Cu -1.46 -1.46 1.37; Cu 1.22 1.22 -1.93; Cu 2.58 -0.05 -0.27; Cu -0.05 2.58 -0.27; Cu 1.21 -1.32 -1.92; Cu -1.32 1.21 -1.92; Cu -0.06 -2.65 -0.20; Cu -2.65 -0.06 -0.20; Cu -1.33 -1.33 -1.94; Cu 2.49 2.49 -0.25; Cu 2.48 -2.59 -0.24; Cu -2.59 2.49 -0.24; Cu -0.05 -0.05 -3.68; Cu -2.66 -2.66 -0.26"}}, "clean_surface": {"work_function_eV": {"r²SCAN+rVV10": 4.57, "PBEsol": 4.61, "RPBE": 4.29}, "top_layer's_d_band_centre_from_the_Fermi_level_eV": {"r²SCAN+rVV10": {"Cu": -2.47}}}, "free_atom": {"moment_muB": {"r²SCAN+rVV10": 5.0, "PBEsol": 5.0, "RPBE": 5.0}}, "run_times": ["r²SCAN+rVV10 relaxation of a bulk metal in the DFT code (1 atoms): 8 s on 8 vCPUs (AMD EPYC).", "r²SCAN+rVV10 relaxation of a clean slab (80 atoms): 384 s on 16 vCPUs (AMD EPYC).", "search for sites and paths on the learned potential PET-OMat-S v1.0.0 (81 atoms): 100 s on 8 vCPUs (Intel Xeon).", "r²SCAN+rVV10 single points that steer the search in the DFT code, 4 runs (81 atoms): 187 to 310 s each on 16 vCPUs (AMD EPYC).", "search for sites and paths on the learned potential PET-OMat-S v1.0.0, corrected to the DFT points so far, 2 runs (81 atoms): 147 to 181 s each on 8 vCPUs (AMD EPYC).", "r²SCAN+rVV10 points that settle a minimum, and its search for lower states, in the DFT code, 2 runs (81 atoms): 597 to 693 s each on 16 vCPUs (AMD EPYC, Intel Xeon).", "r²SCAN+rVV10 points that settle a saddle, and its search for lower states, in the DFT code, 2 runs (81 atoms): 1,451 to 2,338 s each on 16 vCPUs (Intel Xeon).", "r²SCAN+rVV10 single point of a clean slab, with the search for lower states, in the DFT code (80 atoms): 857 s on 16 vCPUs (Intel Xeon).", "r²SCAN+rVV10 states of a free atom in the DFT code (1 atoms): 39 s on 8 vCPUs (AMD EPYC).", "r²SCAN+rVV10 single points for the adatom's vibrations in the DFT code, 2 runs (81 atoms): 1,091 to 1,189 s each on 16 vCPUs (AMD EPYC 9755).", "PBEsol relaxation of a bulk metal in the DFT code (1 atoms): 7 s on 8 vCPUs (AMD EPYC).", "PBEsol relaxation of a clean slab, 2 runs (80 atoms): 16 to 204 s each on 16 vCPUs (AMD EPYC).", "PBEsol single point of a clean slab, with the search for lower states, in the DFT code (80 atoms): 272 s on 16 vCPUs (AMD EPYC).", "PBEsol states of a free atom in the DFT code (1 atoms): 10 s on 8 vCPUs (AMD EPYC).", "PBEsol points that settle a minimum, and its search for lower states, in the DFT code (81 atoms): 489 s on 16 vCPUs (AMD EPYC).", "PBEsol points that settle a saddle, and its search for lower states, in the DFT code, 2 runs (81 atoms): 418 to 453 s each on 16 vCPUs (AMD EPYC, Intel Xeon).", "RPBE relaxation of a bulk metal in the DFT code (1 atoms): 6 s on 8 vCPUs (AMD EPYC).", "RPBE relaxation of a clean slab, 2 runs (80 atoms): 18 to 228 s each on 16 vCPUs (AMD EPYC).", "RPBE single point of a clean slab, with the search for lower states, in the DFT code (80 atoms): 239 s on 16 vCPUs (AMD EPYC).", "RPBE states of a free atom in the DFT code (1 atoms): 13 s on 8 vCPUs (AMD EPYC).", "RPBE points that settle a minimum, and its search for lower states, in the DFT code (81 atoms): 578 s on 16 vCPUs (Intel Xeon).", "RPBE points that settle a saddle, and its search for lower states, in the DFT code, 2 runs (81 atoms): 433 to 441 s each on 16 vCPUs (Intel Xeon)."]}